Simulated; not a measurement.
{"formula": "SrBiAlS4", "space_group": "P2_1/m", "property": "relaxed structure and formation energy", "method": {"name": "r²SCAN+rVV10", "program": "dft"}, "notes": ["A learned potential took the relaxation's first steps, and DFT finished it. No distortion of lower symmetry was looked for, except any that an order of spins or orbitals brings, so the crystal may be unstable against one.", "The values with spin–orbit coupling rest on a further run, with no atom moved. All the others leave it out. In our tests on four compounds of Pb, formation energies lay 0.12 eV per atom below measured enthalpies on average without the coupling, and 0.03 below with it.", "The hull is built from a list of measured and predicted phases of these elements, in the same method. Most of those were relaxed by a learned potential and then loosely by DFT, which in a few left the potential's cell as it was.", "Without spin–orbit coupling, which lowers free atoms of Tl, Pb, Bi and Po, the cohesive energy is too high.", "A label such as S1 counts that element's sites, in the structure's order.", "Our list of phases has no other structure of this formula, so none was compared.", "Without spin–orbit coupling, the gap in r²SCAN+rVV10 of a compound of Pb, Bi or Po can be far wider than the real one, as it is in PbTe and Bi₂Te₃.", "With spin–orbit coupling a gap in r²SCAN+rVV10 is usually too narrow, so it needn't be nearer the real one than the gap without."], "values": {"formation_energy_eV_per_atom": -1.306, "energy_above_hull_meV_per_atom": 71, "cohesive_energy_eV_per_atom": 4.24, "band_gap_eV": 2.12, "gap_is_direct": false, "least_direct_gap_eV": 2.29, "density_g_per_cm3": 4.42, "volume_Å3_per_atom": 24.25, "magnetic_order": "none", "formation_energy_with_spin_orbit_eV_per_atom": -1.258, "band_gap_with_spin_orbit_eV": 1.71, "least_direct_gap_with_spin_orbit_eV": 1.88, "dimensions_of_bonding": 3, "is_polar": false, "nearest_neighbours_Å": {"Al–S": 2.22, "Bi–S": 2.7, "Sr–S": 2.92}, "neighbours": {"Sr": "8 S (6 at 2.92 to 3.12 and 2 at 3.56 Å)", "Bi": "6 S (1 at 2.70, 3 at 2.84 and 2 at 3.06 Å) [BiS₆ trigonal prism; 2 more S at 3.61 Å]", "Al": "4 S (1 at 2.22 and 3 at 2.23 Å) [AlS₄ tetrahedron, angles 100 to 112°]", "S1": "1 Al at 2.23 Å, 1 Bi at 2.70 Å and 1 Sr at 2.93 Å", "S2": "1 Al at 2.22 Å, 1 Bi at 2.84 Å and 3 Sr (1 at 2.92 and 2 at 3.56 Å)", "S3": "1 Al at 2.23 Å, 2 Bi at 2.84 and 3.06 Å and 2 Sr at 3.10 and 3.12 Å"}, "shortest_distances_of_other_pairs_Å": {"Bi–Al": 3.38, "Sr–Al": 3.67, "Sr–Bi": 3.94}, "lowest_mixture_of_other_formulas": [{"formula": "SrAl2S4", "space_group": "Fddd", "share_of_atoms": 0.5, "formation_energy_eV_per_atom": -1.706, "structure_is_from": "the Materials Project"}, {"formula": "Sr4Bi6S13", "space_group": "P2_1/m", "share_of_atoms": 0.411, "formation_energy_eV_per_atom": -1.178, "structure_is_by_analogy": true}, {"formula": "Bi2S3", "space_group": "Pnma", "share_of_atoms": 0.089, "formation_energy_eV_per_atom": -0.454, "structure_is_from": "the Materials Project"}], "energy_above_that_mixture_meV_per_atom": 71}, "structure": {"cell": {"a": 6.597, "b": 6.722, "c": 8.035, "beta": 107.67}, "sites": [["Sr", "2e", 0.2431, 0.25, 0.4406], ["Bi", "2e", 0.2717, 0.25, 0.9574], ["Al", "2e", 0.7336, 0.25, 0.8114], ["S", "2e", 0.9396, 0.25, 0.0887], ["S", "2e", 0.9374, 0.25, 0.6372], ["S", "4f", 0.495, 0.0043, 0.2421]], "relaxed_in": "r²SCAN+rVV10", "before_relaxation": {"source": "a calculated one from the Alexandria database", "space_group": "P2_1/m", "cell": {"a": 6.699, "b": 6.866, "c": 8.097, "beta": 107.46}, "sites": [["Sr", "2e", 0.2459, 0.25, 0.4414], ["Bi", "2e", 0.2739, 0.25, 0.9592], ["Al", "2e", 0.7405, 0.25, 0.8136], ["S", "2e", 0.9471, 0.25, 0.0892], ["S", "2e", 0.9468, 0.25, 0.6422], ["S", "4f", 0.4869, 0.0009, 0.241]]}}, "notes_on_the_results": {"notes": ["Through its 8 S, Sr shares faces with 2 Bi, edges with 4 Sr and 3 Al, and corners with 2 Sr, 6 Bi and 2 Al. Through its 6 S, Bi shares faces with 2 Sr, edges with 2 Bi and 2 Al, and corners with 6 Sr and 2 Al. Through its 4 S, Al shares edges with 3 Sr and 2 Bi, and corners with 2 Sr and 2 Bi.", "The formation energy is relative to fcc Sr (ferromagnetic in r²SCAN+rVV10, unlike the real metal; the moments lower that metal by about 8 meV per Sr atom), rhombohedral Bi, fcc Al and orthorhombic S₈.", "No moments survive from a start with parallel spins.", "The band gap is indirect, from Γ to a point near k = (0.42, 0.36, 0.03). The least direct gap lies at a point near k = (0.03, 0.31, −0.5). Here k is in the reciprocal axes of the conventional cell."], "on_the_method": {"known_error": "On compounds with a large volume per atom in our tests, it missed measured formation enthalpies by 0.06 eV per atom and volumes by 1.7% on average. Its competing phases and elements may have used any of our builds. Put on one zero, their energies agreed within 0.13 meV per atom in nine of ten, but about one magnetic run in fifty ended in another state."}}, "run_times": {"relaxation_and_ground_state": ["The learned potential PET-MAD, first guess at the structure, which DFT may not use (14 atoms): 21 s on 4 vCPUs (AMD EPYC).", "r²SCAN+rVV10 single point (14 atoms, 24 k-points, spin-polarised): 13 s on 4 vCPUs (AMD EPYC).", "r²SCAN+rVV10 single point (14 atoms, 120 k-points): 10 s on 16 vCPUs (AMD EPYC).", "r²SCAN+rVV10 relaxation (14 atoms, 24 k-points, 7 steps): 11 s on 16 vCPUs (AMD EPYC).", "r²SCAN+rVV10 single point with band energies (14 atoms, 30 k-points, bands at 87 k-points): 10 s on 16 vCPUs (AMD EPYC).", "r²SCAN+rVV10 single point with band energies, 2 runs (14 atoms, 30 k-points): 8 s (bands at 45 k-points) and 9 s (bands at 43 k-points) on 16 vCPUs (AMD EPYC).", "r²SCAN+rVV10 single point (14 atoms, 3×3×3 k-mesh): 9 s on 4 vCPUs (AMD EPYC).", "r²SCAN+rVV10+SOC single point with band energies, 2 runs (14 atoms, 3×3×3 k-mesh): 13 s (bands at 15 k-points) and 13 s (with a search for the band edges over many further k-points) on 16 vCPUs (AMD EPYC).", "Together these used 23 vCPU-minutes."]}}